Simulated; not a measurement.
{"formula": "Ra2CaSeO6", "space_group": "Fm-3m", "property": "refractive index and optical absorption", "method": {"name": "r²SCAN by independent particles, moved to HSE06's gap, without excitons, local fields, phonons or spin–orbit coupling", "program": "dft", "known_error": "In our tests on 54 crystals with direct gaps over 1.2 eV, it missed the refractive index measured below the gap by 3% on average, while Abbe numbers were about a quarter too high, and absorption near the edge was often only half the measured."}, "notes": ["The onsets share the error of HSE06's gap. In our tests on 150 semiconductors to which it gave 1 to 4 eV, HSE06 missed the measured gap by 0.3 eV on average, and was up to about 1 eV too narrow in ionic ones.", "The remaining notes are on the crystal's structure and ground state.", "Nearly all the compounds of Ra from which the hull is built are copies of like elements' compounds, so a missing competing phase is likelier than usual.", "The gap in r²SCAN is typically 20 to 30% too narrow, by our tests."], "values": {"refractive_index_at_long_wavelengths": 1.94, "electronic_permittivity": 3.78, "refractive_index_at_589_nm": 1.97, "abbe_number": 44, "onset_of_direct_absorption_at_1_per_μm_eV": 4.39, "onset_above_band_gap_eV": 0.49, "onset_of_direct_absorption_at_10_per_μm_eV": 5.08, "direct_absorption_at_589_nm_per_μm": 0, "efficiency_of_an_ideal_solar_cell_0.5_μm_thick_by_direct_absorption_percent": 0.0}, "structure": {"cell": {"a": 8.329}, "sites": [["Ra", "8c", 0.25, 0.25, 0.25], ["Ca", "4a", 0, 0, 0], ["Se", "4b", 0.5, 0.5, 0.5], ["O", "24e", 0.2802, 0, 0]], "relaxed_in": "r²SCAN", "starting_structure": "a guess, made by putting other elements into another crystal's structure, with its cell estimated from like compounds, by learned potentials and a fit to DFT's volumes"}, "ground_state": {"method": "r²SCAN", "program": "dft", "energy_above_hull_meV_per_atom": 0, "magnetic_order": "none"}, "notes_on_the_results": {"notes": ["Every transition is moved up by 1.16 eV, which makes the least direct gap 3.90 eV, as in HSE06. That is also its band gap.", "The transition across r²SCAN's least direct gap, at Γ, is forbidden or nearly so: its Kane energy 2|p|²/m is under 0.01 eV. The first transition at that point whose mean Kane energy is 1 eV or more lies 0.49 eV higher.", "Direct absorption that is under 1 per μm, but can still matter in a thick piece, begins at the least direct gap of 3.90 eV.", "Up to 11 eV, the mean ε₂, smoothed by 0.1 eV, has 5 peaks, of which the lowest in energy and the most prominent are 1.3 at 5.8 eV, 2.1 at 7.7 eV, 5.2 at 8.8 eV and 8.0 at 10.7 eV."]}, "run_times": {"this_property": ["HSE06 single point with band energies (10 atoms, 4×4×4 k-mesh, bands at 1 k-point): 15 s on 16 vCPUs (Intel Xeon).", "r²SCAN single point with independent-particle optics, 2 runs (10 atoms, 5×5×5 k-mesh): 11 s (1 k-point for the optics, 32 empty bands) and 80 s (47 empty bands, k·p interpolation between the k-points) on 4 vCPUs (Intel Xeon).", "Together these used 10 vCPU-minutes."]}}